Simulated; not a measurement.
{"formula": "Cr2Te3", "space_group": "P-31c", "property": "relaxed structure and formation energy", "method": {"name": "r²SCAN", "program": "dft", "known_error": "On magnetic metals in our tests, it missed measured formation enthalpies by 0.08 eV per atom and volumes by 2% on average. Its competing phases and elements may have used any of our builds. Put on one zero, their energies agreed within 0.13 meV per atom in nine of ten, but about one magnetic run in fifty ended in another state."}, "notes": ["A learned potential took the relaxation's first steps, and DFT finished it. No distortion of lower symmetry was looked for, except any that an order of spins or orbitals brings, so the crystal may be unstable against one.", "The values with spin–orbit coupling rest on a further run, with no atom moved and the spins started along c. All the others leave it out.", "The hull is built from a list of measured and predicted phases of these elements, in the same method. Most of those were relaxed by a learned potential and then loosely by DFT, which in a few left the potential's cell as it was.", "In our tests the cohesive energies of 22 transition metals missed by 0.4 eV per atom on average, and a compound carries its elements' errors in proportion.", "The states at the Fermi level are averaged over about 0.1 eV.", "A label such as Cr1 counts that element's sites, in the structure's order.", "The formation energy is relative to antiferromagnetic bcc Cr and trigonal Te.", "r²SCAN can give a metal moments that are too large, or that the real one lacks, and can choose the wrong order.", "r²SCAN's large moments on Cr made several metals' volumes over 5% too large in our tests."], "caution": "Some of these results are doubtful; see the notes after them.", "structure": {"cell": {"a": 6.898, "c": 12.491}, "sites": [["Cr", "2b", 0, 0, 0], ["Cr", "2c", "1/3", "2/3", 0.25], ["Cr", "4f", "1/3", "2/3", -0.0086], ["Te", "12i", -0.0079, 0.3289, 0.6208]], "relaxed_in": "r²SCAN", "before_relaxation": {"source": "a measured one from the Crystallography Open Database", "space_group": "P-31c", "cell": {"a": 6.814, "c": 12.073}, "sites": [["Cr", "2b", 0, 0, 0], ["Cr", "2c", "1/3", "2/3", 0.25], ["Cr", "4f", "1/3", "2/3", 0], ["Te", "12i", 0.003, 0.34, 0.628]]}}, "values": {"formation_energy_eV_per_atom": -0.459, "energy_above_hull_meV_per_atom": 0, "cohesive_energy_eV_per_atom": 3.22, "band_gap_eV": 0.0, "states_at_fermi_level_per_eV_per_atom": 0.23, "unenhanced_sommerfeld_coefficient_mJ_per_K2_per_mol_of_atoms": 0.54, "density_g_per_cm3": 6.28, "volume_Å3_per_atom": 25.74, "magnetic_order": "ferromagnetic", "kind_of_order_is_decided_in_this_method": true, "net_moment_μB_per_formula_unit": 6.05, "formation_energy_with_spin_orbit_eV_per_atom": -0.456, "band_gap_with_spin_orbit_eV": 0.0, "states_at_fermi_level_with_spin_orbit_per_eV_per_atom": 0.23, "dimensions_of_bonding": 3, "is_polar": false, "nearest_neighbours_Å": {"Cr–Te": 2.73}, "neighbours": {"Cr1": "6 Te at 2.75 Å [CrTe₆ octahedron]", "Cr2": "6 Te at 2.78 Å [CrTe₆ octahedron]", "Cr3": "6 Te (3 at 2.73 and 3 at 2.78 Å) [CrTe₆ octahedron, angles 87 to 96°]", "Te": "4 Cr (1 at 2.73, 1 at 2.75 and 2 at 2.78 Å)"}, "shortest_distances_of_other_pairs_Å": {"Cr–Cr": 3.23}, "lowest_mixture_of_other_formulas": [{"formula": "Cr5Te8", "space_group": "C2/m", "share_of_atoms": 0.65, "formation_energy_eV_per_atom": -0.444, "structure_is_from": "the Materials Project"}, {"formula": "Cr3Te4", "space_group": "C2/m", "share_of_atoms": 0.35, "formation_energy_eV_per_atom": -0.462, "structure_is_from": "the Materials Project"}], "energy_above_that_mixture_meV_per_atom": -8}, "measured": ["Measured at an unlisted temperature: a = 6.814 Å and c = 12.073 Å (Acta Chemica Scandinavica 24, 3495, 1970; COD 1527084). The relaxed volume is 6.0% larger. In the measured cell, the relaxed fractional coordinates put every atom within 0.12 Å of its measured place. One Cr atom's 2 nearest Cr in the measured crystal lie at a mean of 3.02 Å, and in the relaxed one the same atoms lie at a mean of 3.23 Å. Either the calculation or the measurement may be at fault, since published coordinates are often much less sure than the cell.", "The measured magnetic order is ferromagnetic, at 2 K, from magnetisation curves, on a single crystal (Goswami et al., ACS Applied Electronic Materials, 2024).", "The measured net moment is 4 μB per formula unit, from magnetisation measurements (quoted by Yaji et al., arXiv:cond-mat/0301117, 2003).", "The measured ordered moment of its Cr atoms is 2.78 μB, the largest of three Cr sites, by neutron scattering, on a single crystal (quoted by Zhong et al., Nature Communications, 2023).", "The measured Curie temperature is 170.2 K, from a modified Arrott plot, on a single crystal (Purwar et al., arXiv:2407.17845, 2024).", "The measured direction of the moments is along c, at 5 K, from magnetisation curves, on a single crystal (Purwar et al., arXiv:2407.17845, 2024).", "The measured Weiss temperature is 194.3 K, along c, from the magnetic susceptibility, on a single crystal (Goswami et al., ACS Applied Electronic Materials, 2024).", "The measured Weiss temperature is 183.1 K, in the basal plane, from the magnetic susceptibility, on a single crystal (Goswami et al., ACS Applied Electronic Materials, 2024).", "A real order can be non-collinear, or repeat over a longer distance than any of the few arrangements that are calculated.", "A measured moment includes the orbital part, which a calculation without spin–orbit coupling leaves out.", "An ordered moment that is measured by neutrons includes the orbital part, and in an antiferromagnet is lowered by zero-point fluctuations of the spins, while a calculated one is the spin within a sphere.", "Measured: density 7 g/cm³.", "Measured: net moment 0.8 μB/atom (from magnetisation measurements).", "Measured: volume 24.27 Å³/atom (diffraction)."], "notes_on_the_results": {"notes": ["Its volume ends 6% larger than in the measured structure from which it began, which is beyond the usual error.", "Through its 6 Te, Cr1 shares edges with 6 Cr, and corners with 6 Cr (Cr–Te–Cr 133°). Through its 6 Te, Cr2 shares faces with 2 Cr, and corners with 12 Cr (Cr–Te–Cr 130 to 133°). Through its 6 Te, Cr3 shares a face with 1 Cr, edges with 6 Cr, and corners with 3 Cr (Cr–Te–Cr 130°).", "Another structure of this formula, one built by analogy with a form of Cr₂Se₃, in space group R-3, is level with the crystal, and has nearly the same volume.", "The relaxed crystal is itself among the listed phases, one from the Materials Project, and the Materials Project or the COD lists a sample in its space group.", "It has no gap, as the valence and conduction bands overlap, by at least 0.67 eV.", "With spin–orbit coupling it has no gap, as the valence and conduction bands, of both spins together, overlap by at least 0.74 eV. Without it there is none, as they overlap by at least 0.52 eV. The two overlaps come from different k-points, so a change in them needn't all be the coupling's."]}, "run_times": {"relaxation_and_ground_state": ["r²SCAN single point, 2 runs (20 atoms, spin-polarised): 25 s (32 k-points) and 66 s (196 k-points) on 4 vCPUs (AMD EPYC 9R45).", "r²SCAN single point, 14 runs (spin-polarised): from 12 s (20 atoms, 144 k-points, light settings) to 69 s (40 atoms, 72 k-points, light settings) on 16 vCPUs, summing to 7.7 min.", "r²SCAN relaxation (20 atoms, 75 k-points, spin-polarised, 6 steps): 63 s on 4 vCPUs (AMD EPYC 9R45).", "r²SCAN relaxation (20 atoms, 75 k-points, spin-polarised, 5 steps): 56 s on 16 vCPUs (AMD EPYC).", "r²SCAN single point with band energies, 3 runs (20 atoms, 196 k-points, spin-polarised): from 36 s (bands at 27 k-points) to 54 s (bands at 72 k-points) on 16 vCPUs, summing to 2.2 min.", "r²SCAN single point with density of states (20 atoms, 48 k-points, 384-point k-mesh for the density of states, spin-polarised): 21 s on 16 vCPUs (AMD EPYC).", "r²SCAN+SOC single point with density of states (20 atoms, 48 k-points, 384-point k-mesh for the density of states): 9.1 min on 16 vCPUs (AMD EPYC).", "r²SCAN+SOC single point with band energies (20 atoms, 48 k-points, bands at 13 k-points): 3.8 min on 16 vCPUs (AMD EPYC).", "Together these used 6.6 vCPU-hours."]}}